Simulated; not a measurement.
{"formula": "CrPt3", "space_group": "Pm-3m", "property": "relaxed structure and ground state", "method": {"name": "revPBE", "program": "dft", "in_general": "The crystal is relaxed with density functional theory in a plane-wave PAW code, using revPBE, a GGA functional, with spin. DFT starts from a learned potential's guess (PET-MAD or PET-OMat) where that lies near the starting structure, and from the starting structure too where the guess goes far. A few collinear magnetic orders are tried wherever a moment survives, and the relaxation keeps the starting symmetry unless such an order lowers it. All this is at 0 K, for perfectly ordered crystals, without zero-point energy, spin–orbit coupling, a Hubbard U or long-range dispersion forces."}, "structure": {"cell": {"a": 3.933}, "sites": [["Cr", "1a", 0, 0, 0], ["Pt", "3c", 0, 0.5, 0.5]], "relaxed_in": "revPBE", "starting_structure": "a measured one from the Crystallography Open Database", "before_relaxation": {"space_group": "Pm-3m", "cell": {"a": 3.873}, "sites": [["Cr", "1a", 0, 0, 0], ["Pt", "3c", 0, 0.5, 0.5]]}}, "values": {"volume_Å3_per_atom": 15.21, "density_g_per_cm3": 17.39, "formation_energy_eV_per_atom": -0.269, "band_gap_eV": 0.0, "magnetic_order": "ferromagnetic", "net_spin_moment_μB_per_formula_unit": 2.71, "largest_atomic_spin_moment_μB": 2.82}, "measured": ["Measured at an unlisted temperature: a = 3.873 Å (Bronger and Klemm, Zeitschrift für anorganische und allgemeine Chemie 319, 58, 1962; COD 1524103). The relaxed volume is 4.7% larger."], "notes_on_the_results": {"notes": ["Relaxed CrPt₃: space group Pm-3m, 4 atoms in the primitive cell, 15.21 Å³ per atom, 17.39 g/cm³", "Neighbours: Cr has 12 Pt at 2.78 Å [cuboctahedron]. Pt has 4 Cr at 2.78 Å and 8 Pt at 2.78 Å [cuboctahedron]. The shortest Cr–Cr distance is 3.93 Å.", "Formation energy: −0.269 eV per atom, from antiferromagnetic bcc Cr (space group Im-3m) and fcc Pt (space group Fm-3m).", "Magnetism: ferromagnetic, with a net moment of 2.71 μB per formula unit (μ₀M = 0.519 T). The moments within atomic spheres, whose radii are about 0.4 of each atom's shortest bond and so grow with it, are Cr 2.82, Pt −0.07 μB.", "This is the lowest state found from six collinear starts. On the structure relaxed from parallel spins, rougher runs with fewer k-points give the states these energies in meV per Cr, by the share of Cr–Cr pairs that are opposed: parallel, 0; all at 3.93 Å, +16.4; 1/6 at 3.93 Å, +28; 1/3 at 3.93 Å, +134. With each relaxed and with the full k-points, the best other state of short period lies 31 meV per Cr higher. An order that turns over less often, as with two layers up and two down, or unevenly, as with one spin in four, lies closer to parallel spins, at +24 meV per Cr with the full k-points, but isn't counted as the best other state. The list leaves out further states, from +156 up.", "Band gap (revPBE): none, so it is a metal. The density of states at the Fermi level, averaged over about 0.1 eV, is 1.42 per eV per atom. Its spin polarisation is 57%, in favour of the majority spin."]}, "run_times": {"this_calculation": ["revPBE single point, 11 runs: from 4 s (4 atoms, 128 k-points, spin-polarised) to 30 s (16 atoms, 256 k-points, spin-polarised, light settings) on 4 vCPUs (Intel Xeon), summing to 1.9 min.", "revPBE single point (16 atoms, 864 k-points, spin-polarised): 17 s on 16 vCPUs (AMD EPYC).", "revPBE relaxation, 3 runs (spin-polarised): from 8 s (4 atoms, 686 k-points, 5 steps) to 15 s (4 atoms, 3,456 k-points, 4 steps) on 4 vCPUs (Intel Xeon), summing to 34 s.", "revPBE relaxation (16 atoms, 196 k-points, spin-polarised, 5 steps): 14 s on 16 vCPUs (AMD EPYC).", "revPBE relaxation (8 atoms, 7×7×7 k-mesh, spin-polarised, 4 steps): 72 s on 16 vCPUs (Intel Xeon).", "revPBE single point, 2 runs (8 atoms, 9×9×9 k-mesh, spin-polarised): 14 to 17 s each on 16 vCPUs (AMD EPYC).", "revPBE single point with band energies (4 atoms, 3,456 k-points, bands at 140 k-points, spin-polarised): 13 s on 4 vCPUs (Intel Xeon).", "Together these used 47 vCPU-minutes."]}}